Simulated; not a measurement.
{"formula": "Cs2Ag2SnTe4", "space_group": "Fmm2", "property": "band gap", "method": {"name": "HSE06, without phonons or spin–orbit coupling, but for the values that name the coupling", "program": "dft", "known_error": "In our tests on 80 compounds of Cu or Ag, HSE06 missed the measured gap by 0.35 eV on average, and was usually too narrow."}, "notes": ["The change that spin–orbit coupling makes to the gap is from HSE06 made self-consistent with it.", "Coordinates of k are in the reciprocal axes of the conventional cell."], "structure": {"cell": {"a": 12.616, "b": 13.203, "c": 7.674}, "sites": [["Cs", "8b", 0.25, 0.25, 0], ["Ag", "8d", 0.1144, 0, 0.0877], ["Sn", "4a", 0, 0, 0.5166], ["Te", "8c", 0, 0.1588, 0.2741], ["Te", "8d", 0.1741, 0, 0.7381]], "relaxed_in": "r²SCAN+rVV10", "starting_structure": "a calculated one, made by putting other elements into a structure from the Materials Project or the Crystallography Open Database and relaxing it with the learned potential PET-OMat"}, "values": {"band_gap_eV": 1.25, "gap_type": "direct", "valence_top_at": "zone-boundary point k = (1, 1, 0)", "conduction_bottom_at": "zone-boundary point k = (1, 1, 0)", "least_direct_gap_eV": 1.25, "band_gap_with_spin_orbit_eV": 1.12, "gap_type_with_spin_orbit": "indirect", "least_direct_gap_with_spin_orbit_eV": 1.26}, "ground_state": {"method": "r²SCAN+rVV10", "program": "dft", "energy_above_hull_meV_per_atom": 0, "band_gap_eV": 0.77, "band_gap_with_spin_orbit_eV": 0.7, "magnetic_order": "none"}, "run_times": {"this_property": ["HSE06 single point with band energies, 2 runs (9 atoms): 25 s (3×3×3 k-mesh, bands at 1 k-point) and 35 s (45 k-points, bands at 5 k-points) on 16 vCPUs (Intel Xeon).", "HSE06 single point (9 atoms, 45 k-points): 16 s on 16 vCPUs (AMD EPYC).", "HSE06+SOC single point with band energies (9 atoms, 3×3×3 k-mesh, bands at 1 k-point): 96 s on 32 vCPUs (Intel Xeon).", "Together these used 71 vCPU-minutes."]}}